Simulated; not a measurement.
{"formula": "MnRuPtZn", "space_group": "F-43m", "property": "altermagnetism and spin splitting", "method": {"name": "r²SCAN", "program": "dft", "known_error": "Its classing of a given order agreed with a second analysis for all 137 antiferromagnets in our tests, so it is as sure as the calculated order and structure."}, "notes": ["In the calculated order, spins are opposed in half of the Mn–Mn pairs at 4.27 Å and in all at 6.04 Å. The real crystal's pattern can be another.", "The values leave out spin–orbit coupling.", "The remaining notes are on the crystal's structure and ground state.", "r²SCAN can give a metal moments that are too large, or that the real one lacks, and can choose the wrong order."], "values": {"is_altermagnet": false, "largest_spin_moment_within_a_sphere_μB": 3.64}, "structure": {"cell": {"a": 6.042}, "sites": [["Mn", "4a", 0, 0, 0], ["Ru", "4c", 0.25, 0.25, 0.25], ["Pt", "4d", 0.75, 0.75, 0.75], ["Zn", "4b", 0.5, 0.5, 0.5]], "relaxed_in": "r²SCAN", "starting_structure": "a calculated one from the Alexandria database"}, "ground_state": {"method": "r²SCAN", "program": "dft", "energy_above_hull_meV_per_atom": 81, "magnetic_order": "antiferromagnetic"}, "notes_on_the_results": {"notes": ["It isn't an altermagnet, since a translation takes one spin's atoms to the other's, which makes the two spins' bands the same at every k-point. None of the orders that were searched is one."]}}